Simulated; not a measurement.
{"series": "Ions by the loss of I from GeClIₙ, in the gas", "what_changes": "the number of I ligands, n", "about": "These values are gathered from the members' own records, and the series may have further members that aren't given here. A pair of members is compared in the methods that have both. The methods disagree on it if two put it in opposite orders, each by more than any stated margin, and it's otherwise too close to tell if one is within that margin. Signs are counted likewise. A percentage is null where the mean size is within the margin. Agreement between methods doesn't show that they're right.", "quantities": [{"quantity": "the threshold at 0 K of dissociative attachment, with the electron on what is lost, in eV", "methods_and_checks": ["A threshold is the least energy that an electron has to bring for the parts at rest, with no barrier or resonance calculated, and a negative one means that the step gives out energy. Single points in PySCF, in a triple-zeta basis with diffuse functions (quadruple zeta for CCSD(T)), on ωB97X-D3(BJ) structures, with a shared spin–orbit shift and, unless the value is vertical, zero-point energy. A member may never have been made. Each ion has the lowest form that any start reached. Other isomers weren't searched for, and may lie lower. Thresholds of attachment aren't checked against measurements."], "members": [{"member": "e⁻ + GeClI → GeCl + I⁻", "ωB97M-V": -0.28, "PBE0-D3(BJ)": -0.14, "r²SCAN-D4": -0.17, "B2GP-PLYP-D3(BJ)": -0.12, "CCSD(T)": -0.25}, {"member": "e⁻ + GeClI2 → GeClI + I⁻", "ωB97M-V": -2.1, "PBE0-D3(BJ)": -1.87, "r²SCAN-D4": -1.87, "B2GP-PLYP-D3(BJ)": -1.92, "CCSD(T)": -2.07}, {"member": "e⁻ + GeClI3 → GeClI2 + I⁻", "ωB97M-V": -0.67, "PBE0-D3(BJ)": -0.62, "r²SCAN-D4": -0.76, "B2GP-PLYP-D3(BJ)": -0.52, "CCSD(T)": -0.6}], "agreement": {"margin": 0.05, "all methods": {"on_each_member's_sign": {"agree": 3, "disagree": 0}, "on_each_pair's_order": {"agree": 3, "disagree": 0}}, "PBE0-D3(BJ) against ωB97M-V": {"on_each_member's_sign": {"agree": 3, "disagree": 0}, "on_each_pair's_order": {"agree": 3, "disagree": 0}, "mean_difference": 0.14, "mean_absolute_difference_as_percent_of_the_mean_size": 13.8, "mean_absolute_difference_in_changes_between_members_as_percent_of_their_mean_size": 9.9}, "r²SCAN-D4 against ωB97M-V": {"on_each_member's_sign": {"agree": 3, "disagree": 0}, "on_each_pair's_order": {"agree": 3, "disagree": 0}, "mean_difference": 0.0833, "mean_absolute_difference_as_percent_of_the_mean_size": 14.1, "mean_absolute_difference_in_changes_between_members_as_percent_of_their_mean_size": 17.6}, "B2GP-PLYP-D3(BJ) against ωB97M-V": {"on_each_member's_sign": {"agree": 3, "disagree": 0}, "on_each_pair's_order": {"agree": 3, "disagree": 0}, "mean_difference": 0.163, "mean_absolute_difference_as_percent_of_the_mean_size": 16.1, "mean_absolute_difference_in_changes_between_members_as_percent_of_their_mean_size": 1.6}, "CCSD(T) against ωB97M-V": {"on_each_member's_sign": {"agree": 3, "disagree": 0}, "on_each_pair's_order": {"agree": 3, "disagree": 0}, "mean_difference": 0.0433, "mean_absolute_difference_as_percent_of_the_mean_size": 4.3, "mean_absolute_difference_in_changes_between_members_as_percent_of_their_mean_size": 2.2}}}, {"quantity": "the threshold at 0 K of dissociative ionisation, in eV", "methods_and_checks": ["A threshold is the least energy that an electron has to bring for the parts at rest, with no barrier or resonance calculated, and a negative one means that the step gives out energy. Single points in PySCF, in a triple-zeta basis with diffuse functions (quadruple zeta for CCSD(T)), on ωB97X-D3(BJ) structures, with a shared spin–orbit shift and, unless the value is vertical, zero-point energy. A member may never have been made. Each ion has the lowest form that any start reached. Other isomers weren't searched for, and may lie lower. The check that follows covers only the members that are marked as within it. On 16 measured thresholds of dissociative ionisation (of halomethanes, three hydrides and three carbonyls), ωB97M-V is off by a mean of 0.25 eV (2.1%), which passes the limit of 3% that was set beforehand, as do its trends."], "members": [{"member": "e⁻ + GeClI → GeCl⁺ + I + 2 e⁻", "ωB97M-V": 9.96, "PBE0-D3(BJ)": 10.25, "r²SCAN-D4": 10.31, "B2GP-PLYP-D3(BJ)": 10.13, "CCSD(T)": 10.06}, {"member": "e⁻ + GeClI2 → GeClI⁺ + I + 2 e⁻", "ωB97M-V": 10.25, "PBE0-D3(BJ)": 10.43, "r²SCAN-D4": 10.43, "B2GP-PLYP-D3(BJ)": 10.36, "CCSD(T)": 10.3}, {"member": "e⁻ + GeClI3 → GeClI2⁺ + I + 2 e⁻", "ωB97M-V": 10.14, "PBE0-D3(BJ)": 10.23, "r²SCAN-D4": 10.17, "B2GP-PLYP-D3(BJ)": 10.18, "CCSD(T)": 10.12}], "agreement": {"margin": 0.05, "all methods": {"on_each_member's_sign": {"agree": 3, "disagree": 0}, "on_each_pair's_order": {"agree": 2, "disagree": 1}}, "PBE0-D3(BJ) against ωB97M-V": {"on_each_member's_sign": {"agree": 3, "disagree": 0}, "on_each_pair's_order": {"agree": 2, "disagree": 0, "too_close_to_tell": 1}, "mean_difference": 0.187, "mean_absolute_difference_as_percent_of_the_mean_size": 1.8, "mean_absolute_difference_in_changes_between_members_as_percent_of_their_mean_size": 69.0}, "r²SCAN-D4 against ωB97M-V": {"on_each_member's_sign": {"agree": 3, "disagree": 0}, "on_each_pair's_order": {"agree": 2, "disagree": 1}, "mean_difference": 0.187, "mean_absolute_difference_as_percent_of_the_mean_size": 1.8, "mean_absolute_difference_in_changes_between_members_as_percent_of_their_mean_size": 110.3}, "B2GP-PLYP-D3(BJ) against ωB97M-V": {"on_each_member's_sign": {"agree": 3, "disagree": 0}, "on_each_pair's_order": {"agree": 2, "disagree": 0, "too_close_to_tell": 1}, "mean_difference": 0.107, "mean_absolute_difference_as_percent_of_the_mean_size": 1.1, "mean_absolute_difference_in_changes_between_members_as_percent_of_their_mean_size": 44.8}, "CCSD(T) against ωB97M-V": {"on_each_member's_sign": {"agree": 3, "disagree": 0}, "on_each_pair's_order": {"agree": 3, "disagree": 0}, "mean_difference": 0.0433, "mean_absolute_difference_as_percent_of_the_mean_size": 0.6, "mean_absolute_difference_in_changes_between_members_as_percent_of_their_mean_size": 41.4}}}, {"quantity": "the threshold at 0 K of dissociative attachment, with the electron on what remains, in eV", "methods_and_checks": ["A threshold is the least energy that an electron has to bring for the parts at rest, with no barrier or resonance calculated, and a negative one means that the step gives out energy. Single points in PySCF, in a triple-zeta basis with diffuse functions (quadruple zeta for CCSD(T)), on ωB97X-D3(BJ) structures, with a shared spin–orbit shift and, unless the value is vertical, zero-point energy. A member may never have been made. Each ion has the lowest form that any start reached. Other isomers weren't searched for, and may lie lower. Thresholds of attachment aren't checked against measurements."], "members": [{"member": "e⁻ + GeClI → GeCl⁻ + I", "ωB97M-V": 1.42, "PBE0-D3(BJ)": 1.5, "r²SCAN-D4": 1.44, "B2GP-PLYP-D3(BJ)": 1.56, "CCSD(T)": 1.39}, {"member": "e⁻ + GeClI2 → GeClI⁻ + I", "ωB97M-V": -0.87, "PBE0-D3(BJ)": -0.62, "r²SCAN-D4": -0.62, "B2GP-PLYP-D3(BJ)": -0.65, "CCSD(T)": -0.82}, {"member": "e⁻ + GeClI3 → GeClI2⁻ + I", "ωB97M-V": -1.57, "PBE0-D3(BJ)": -1.35, "r²SCAN-D4": -1.42, "B2GP-PLYP-D3(BJ)": -1.33, "CCSD(T)": -1.45}], "agreement": {"margin": 0.05, "all methods": {"on_each_member's_sign": {"agree": 3, "disagree": 0}, "on_each_pair's_order": {"agree": 3, "disagree": 0}}, "PBE0-D3(BJ) against ωB97M-V": {"on_each_member's_sign": {"agree": 3, "disagree": 0}, "on_each_pair's_order": {"agree": 3, "disagree": 0}, "mean_difference": 0.183, "mean_absolute_difference_as_percent_of_the_mean_size": 14.2, "mean_absolute_difference_in_changes_between_members_as_percent_of_their_mean_size": 5.7}, "r²SCAN-D4 against ωB97M-V": {"on_each_member's_sign": {"agree": 3, "disagree": 0}, "on_each_pair's_order": {"agree": 3, "disagree": 0}, "mean_difference": 0.14, "mean_absolute_difference_as_percent_of_the_mean_size": 10.9, "mean_absolute_difference_in_changes_between_members_as_percent_of_their_mean_size": 7.7}, "B2GP-PLYP-D3(BJ) against ωB97M-V": {"on_each_member's_sign": {"agree": 3, "disagree": 0}, "on_each_pair's_order": {"agree": 3, "disagree": 0}, "mean_difference": 0.2, "mean_absolute_difference_as_percent_of_the_mean_size": 15.5, "mean_absolute_difference_in_changes_between_members_as_percent_of_their_mean_size": 3.3}, "CCSD(T) against ωB97M-V": {"on_each_member's_sign": {"agree": 3, "disagree": 0}, "on_each_pair's_order": {"agree": 3, "disagree": 0}, "mean_difference": 0.0467, "mean_absolute_difference_as_percent_of_the_mean_size": 5.2, "mean_absolute_difference_in_changes_between_members_as_percent_of_their_mean_size": 5.0}}}]}